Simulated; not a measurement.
{"conductor": "Cu (fcc)", "boundary": "Σ3 (11-1)/(-1-15)[1-10] asymmetric tilt boundary", "disorientation_deg": 60.0, "series": ["The resistance of grain boundaries in Cu (fcc): the misorientation of the (111) twin, on other planes through [1-10]", "The resistance of the Σ3 (11-1)/(-1-15)[1-10] asymmetric tilt boundary in cubic conductors"], "method": "Landauer transmission at zero bias between two semi-infinite perfect crystals, from plane-wave PAW DFT in our DFT code, in r²SCAN, PBEsol and LAK (the meta-GGA of Lebeda, Aschebrock and Kümmel), all on one structure. The junction's potential comes from a slab of 70 atoms, with about 15 Å or more of each crystal, k-points that span 38 Å or more, a Gaussian smearing of 0.1 eV and no search for lower electronic states. The program then solved that slab again with Fermi–Dirac occupations at 300 K, on k-points that it chose for an error of 1% in the resistance (610 inequivalent ones in r²SCAN, where the table of runs counts the first run's). Each crystal's potential comes from a bulk run of its own. The plane waves fade out smoothly around 450 eV in r²SCAN, 360 eV in PBEsol and 570 eV in LAK. The conductance per area, G, is averaged over the electrons' energies at 300 K, with the atoms at rest, and is summed over 1,276 inequivalent k-points in r²SCAN, which the program refined. With G₁ and G₂ the perfect crystals' ballistic conductances, the specific resistance is 1/G − (1/G₁ + 1/G₂)/2, a formula that takes the arriving electrons' directions to be randomised. 1 fΩ m² is 10⁻¹⁵ Ω m².", "structure_found_by": "The clean boundary is flat, ordered and at 0 K. 9,675 trials on interatomic potentials, ranked by the learned potential PET-MAD, proposed its forms. r²SCAN relaxed the best in a periodic bicrystal, whose boundaries are about 14 Å apart, and this is the lowest that ended soundly, or the simplest that ties with it. It was then set between two perfect crystals at r²SCAN's lattice, which were held at the offset of that bicrystal's grains, and r²SCAN relaxed the 19 Å between them again, in a slab with about 7 Å or more of each.", "tests": "On 15 ordered grain boundaries in 11 conductors, 25 Å of each crystal in the slab changed the resistance by at most 0.5%. Relaxing a region about 10 Å thicker around each of those boundaries changed its resistance by at most 2%. As a second code, SIESTA with TBtrans repeated 200 of our smaller ordered boundaries in PBEsol, on the same structures and by the same formula. Of those, 95 had a guest, and 183 were drawn at random. It gave no result on 2 more. Our DFT code's whole resistance differed from SIESTA's by a median 1.3%, and by at most 20%.", "lab_check": "This method missed its lab check. As a share of what measured polycrystals show for each boundary crossed, which is itself uncertain by up to twofold, the median resistance of clean coincidence boundaries was about 90% in Al, 20% in Cu and 20% in Ni. Against less certain measurements it was about 50% in Au and 80% in Mo. Aluminium's coherent twin resisted 9 times as much as in its one measurement, in each of two programs. Earlier studies by this method missed too, as real boundaries in bulk metals resisted more than the calculated ones.", "doubts": ["Some of these results are doubtful; see the notes after them."], "results": {"r²SCAN": {"specific_resistance_fOhm_m2": 0.12, "conductance_per_fOhm_m2": 0.9896, "perfect_crystal's_ballistic_conductance_per_fOhm_m2": {"lower grain": 1.12, "upper grain": 1.13}, "percent_of_channels_reflected": {"lower grain": 11.3, "upper grain": 12.4}, "percent_that_must_reflect_for_want_of_a_channel_at_the_same_wavevector_of_this_cell": {"lower grain": 4.0, "upper grain": 5.0}, "program's_estimate_of_the_k_sum's_error_in_the_conductance_percent": 0.2}, "PBEsol": {"specific_resistance_fOhm_m2": 0.12, "conductance_per_fOhm_m2": 0.9902, "perfect_crystal's_ballistic_conductance_per_fOhm_m2": {"lower grain": 1.11, "upper grain": 1.13}, "percent_of_channels_reflected": {"lower grain": 11.2, "upper grain": 12.6}, "percent_that_must_reflect_for_want_of_a_channel_at_the_same_wavevector_of_this_cell": {"lower grain": 4.0, "upper grain": 6.0}, "program's_estimate_of_the_k_sum's_error_in_the_conductance_percent": 0.2}, "LAK": {"specific_resistance_fOhm_m2": 0.122, "conductance_per_fOhm_m2": 0.9865, "perfect_crystal's_ballistic_conductance_per_fOhm_m2": {"lower grain": 1.12, "upper grain": 1.13}, "percent_of_channels_reflected": {"lower grain": 11.6, "upper grain": 12.5}, "percent_that_must_reflect_for_want_of_a_channel_at_the_same_wavevector_of_this_cell": {"lower grain": 4.0, "upper grain": 5.0}, "program's_estimate_of_the_k_sum's_error_in_the_conductance_percent": 0.3}}, "range_across_methods_as_percent_of_their_mean": 1.8, "resistivity_that_one_such_boundary_across_a_line_every_10_nm_would_add_uOhm_cm": {"r²SCAN": 1.2, "PBEsol": 1.2, "LAK": 1.22}, "the_boundary": {"about": "In r²SCAN, for the clean boundary in the periodic bicrystal. A bond joins atoms within 3.05 Å. An atom is disturbed if its neighbours lie, as a root mean square, over a tenth of the shortest bond from their places in either grain.", "lattice_constants_A": [3.576, 3.576, 3.576], "energy_J_m2": 0.716, "excess_volume_A3_per_A2": 0.21, "repeat's_area_A2": 16.6, "the_boundary's_plane_is": "no mirror or glide plane", "disturbed_atoms_per_nm2": 42.1, "net_bonds_missing_per_nm2": 6.0, "shortest_distances_A": {"bicrystal": {"Cu–Cu": 2.41}, "bulk": {"Cu–Cu": 2.53}}}, "its_electrons": {"method": "r²SCAN", "percent_reflected_at_0.15_eV_below_the_Fermi_level_at_it_and_0.15_eV_above": [11, 12, 13], "least_and_most_Bader_charge_e": {"between_the_crystals": {"Cu": [-0.03, 0.03]}, "in_the_lower_crystal": {"Cu": 0.0}}}, "structure": {"repeat_in_the_plane_A": [[2.5284, 0.0, 0.0], [1.2642, 6.5689, 0.0]], "lower_crystal": {"fills_the_heights_below_A": 3.998, "vectors_A": [[-1.2642, -2.1896, 0.0], [1.2642, -2.1896, 0.0], [0.0, -1.4598, 2.0644]], "atoms_A": [["Cu", 1.264, 5.109, 5.03]]}, "atoms_between_A": [["Cu", 1.264, 5.117, 5.044], ["Cu", 2.528, 2.921, 5.02], ["Cu", 1.264, 0.726, 5.024], ["Cu", 2.528, 1.446, 7.071], ["Cu", 1.264, 3.651, 7.07], ["Cu", 2.528, 5.857, 7.136], ["Cu", 1.264, 2.152, 9.082], ["Cu", 2.528, 4.379, 9.123], ["Cu", 0.0, 0.019, 9.283], ["Cu", 2.528, 2.81, 11.051], ["Cu", 1.264, 5.024, 11.206], ["Cu", 1.264, 0.706, 11.519], ["Cu", 1.264, 3.209, 13.059], ["Cu", 2.528, 5.517, 13.281], ["Cu", 2.528, 1.161, 13.912], ["Cu", 2.528, 3.765, 15.037], ["Cu", 2.528, 6.192, 15.59], ["Cu", 1.264, 1.987, 16.168], ["Cu", 1.264, 4.497, 17.009], ["Cu", 2.528, 0.351, 17.647], ["Cu", 2.528, 2.758, 18.283], ["Cu", 2.528, 5.216, 19.036], ["Cu", 1.264, 1.08, 19.702], ["Cu", 1.264, 3.501, 20.37], ["Cu", 1.264, 5.943, 21.082], ["Cu", 2.528, 1.807, 21.762], ["Cu", 2.528, 4.235, 22.446]], "upper_crystal": {"fills_the_heights_above_A": 22.792, "vectors_A": [[2.5284, 0.0, 0.0], [1.2642, 6.5689, 0.0], [0.0, 2.4329, 0.6881]], "atoms_A": [["Cu", 2.528, 7.645, 19.695]]}}, "notes_on_the_results": {"doubts": ["A lower candidate was set aside, since its grains had distorted to their middles or its relaxation hadn't ended."]}, "run_times": ["r²SCAN relaxation between two leads, in our DFT code (46 atoms): 42 s on 16 vCPUs (AMD EPYC).", "r²SCAN transmission in our DFT code (70 atoms): 10,600 s on 32 vCPUs (AMD EPYC).", "PBEsol transmission in our DFT code (70 atoms): 5,983 s on 32 vCPUs (AMD EPYC).", "LAK transmission in our DFT code (70 atoms): 17,687 s on 32 vCPUs (AMD EPYC)."]}